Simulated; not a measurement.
{"formula": "Na2H2Se", "space_group": "C2/c", "property": "spin–orbit splittings at the band edges", "method": {"name": "r²SCAN with spin–orbit coupling", "program": "dft", "known_error": "In our tests on 11 semiconductors with no atom heavier than tellurium, r²SCAN's split-off energies were typically 5% under the measured ones (in Carrier and Wei, arXiv:cond-mat/0403409), while its gaps are usually too narrow, and its spin splittings have had only one test against measurement (Sakano et al., arXiv:1205.3005)."}, "notes": ["The bands, and so the gap, were made self-consistent with spin–orbit coupling, with no atom moved.", "The crystal has an inversion, which with time reversal keeps every level twofold, so no band's spins are split.", "Coordinates of k are in the reciprocal axes of the conventional cell.", "The remaining notes are on the crystal's structure and ground state.", "The gap in r²SCAN is typically 20 to 30% too narrow, by our tests."], "caution": "Some of these results are doubtful; see the notes after them.", "values": {"r²SCAN_gap_without_the_coupling_eV": 3.83, "r²SCAN_gap_with_the_coupling_eV": 3.75, "valence_top_at": "Γ", "conduction_bottom_at": "zone-boundary point k = (1, 0, 0)", "valence_spin_splitting_meV": 0, "valence_spin_splitting_coefficient_α_eV_Å": 0, "conduction_spin_splitting_meV": 0, "conduction_spin_splitting_coefficient_α_eV_Å": 0}, "structure": {"cell": {"a": 8.546, "b": 4.845, "c": 8.452, "beta": 110.63}, "sites": [["Na", "8f", 0.1263, 0.2372, 0.1264], ["H", "8f", 0.219, 0.304, 0.4765], ["Se", "4e", 0, 0.7324, 0.25]], "relaxed_in": "r²SCAN", "starting_structure": "a calculated one from the Alexandria database"}, "ground_state": {"method": "r²SCAN", "program": "dft", "energy_above_hull_meV_per_atom": 33, "magnetic_order": "none"}, "notes_on_the_results": {"notes": ["Without the coupling, the valence edge at Γ has three levels within 80 meV. With it, the second pair of levels there lies 55 meV lower than the first, and the third 150 meV lower. The closest fit to one threefold level has a split-off energy of 109 meV. That doesn't count as a value, since without the coupling another level lies only 68 meV beyond them, and may be among those pairs.", "Without the coupling, the conduction edge isn't a threefold level that lies clear of the other bands, so it gets no split-off energy."]}, "run_times": {"this_property": ["r²SCAN+SOC single point with band energies (10 atoms, 64 k-points, with a search for the band edges over many further k-points): 8 s on 16 vCPUs (Intel Xeon)."]}}